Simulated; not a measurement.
{"formula": "Rb3CmP2S8", "space_group": "P2_1", "property": "relaxed structure and formation energy", "method": {"name": "r²SCAN+rVV10", "program": "dft", "known_error": "On compounds of Pa to Cm in our tests, with or without rVV10, it missed over 50 measured formation enthalpies by 0.07 to 0.08 eV per atom and 147 volumes by 2.2% on average."}, "notes": ["DFT took every step of the relaxation. No distortion of lower symmetry was looked for, except any that an order of spins or orbitals brings, so the crystal may be unstable against one.", "The values with spin–orbit coupling rest on a further run, with no atom moved and the spins started along c. All the others leave it out. With Pa to Cm we haven't tested the coupling's effect on the formation energy against measurement, and it can differ much between functionals and between programs.", "The hull is built from a list of measured and predicted phases of these elements, in the same method. Most of those were relaxed by a learned potential and then loosely by DFT, which in a few left the potential's cell as it was.", "In our tests the cohesive energies of Th to Cm missed by up to 1 eV per atom.", "The density takes Cm's mass number as 247.", "A label such as Rb1 counts that element's sites, in the structure's order.", "Our list of phases has no other structure of this formula, so none was compared.", "Nearly all the compounds of Cm from which the hull is built are copies of like elements' compounds, so a missing competing phase is likelier than usual.", "Curium has no stable isotope, so this crystal is radioactive.", "The gap in r²SCAN+rVV10 is typically 20 to 30% too narrow, by our tests.", "r²SCAN+rVV10 can choose the wrong magnetic order, or give one to a crystal that really has none."], "caution": "Some of these results are doubtful; see the notes after them.", "values": {"formation_energy_eV_per_atom": -1.246, "energy_above_hull_meV_per_atom": 0, "cohesive_energy_eV_per_atom": 3.98, "band_gap_eV": 2.18, "gap_is_direct": false, "least_direct_gap_eV": 2.27, "density_g_per_cm3": 3.69, "volume_Å3_per_atom": 26.41, "magnetic_order": "ferromagnetic", "kind_of_order_is_decided_in_this_method": false, "net_moment_μB_per_formula_unit": 7.0, "formation_energy_with_spin_orbit_eV_per_atom": -1.24, "band_gap_with_spin_orbit_eV": 2.19, "dimensions_of_bonding": 3, "is_polar": true, "nearest_neighbours_Å": {"P–S": 2.01, "Cm–S": 2.85, "Rb–S": 3.27}, "neighbours": {"Rb1": "9 S at 3.32 to 3.65 Å", "Rb2": "11 S at 3.27 to 3.91 Å", "Rb3": "10 S at 3.37 to 4.03 Å [1 more S at 4.57 Å]", "Cm": "8 S at 2.85 to 3.21 Å", "P1 and P2": "4 S at 2.01 to 2.07 Å", "S1": "1 P at 2.01 Å and 5 Rb at 3.32 to 3.52 Å", "S2, S3, S4, S6 and S8": "1 P at 2.03 to 2.07 Å, 1 Cm at 2.85 to 2.90 Å and 4 Rb at 3.34 to 4.03 Å", "S5": "1 P at 2.04 Å, 1 Cm at 3.21 Å and 4 Rb at 3.32 to 3.73 Å", "S7": "1 P at 2.06 Å, 2 Cm at 2.89 and 3.03 Å and 1 Rb at 3.27 Å"}, "shortest_distances_of_other_pairs_Å": {"Cm–P": 3.13, "Rb–P": 3.61}, "lowest_mixture_of_other_formulas": [{"formula": "RbCmP2S7", "space_group": "P2_1/c", "share_of_atoms": 0.471, "formation_energy_eV_per_atom": -1.049, "structure_is_by_analogy": true}, {"formula": "Rb3PS4", "space_group": "Pnma", "share_of_atoms": 0.457, "formation_energy_eV_per_atom": -1.205, "structure_is_from": "the Materials Project"}, {"formula": "Cm2S3", "space_group": "Pnma", "share_of_atoms": 0.071, "formation_energy_eV_per_atom": -2.291, "structure_is_by_analogy": true}], "energy_above_that_mixture_meV_per_atom": -37}, "structure": {"cell": {"a": 9.59, "b": 6.756, "c": 11.415, "beta": 89.33}, "sites": [["Rb", "2a", 0.099, 0, 0.347], ["Rb", "2a", 0.1343, 0.498, 0.0894], ["Rb", "2a", 0.344, 0.5009, 0.5655], ["Cm", "2a", 0.3891, 0.9809, 0.85], ["P", "2a", 0.1315, 1.0029, 0.6841], ["P", "2a", 0.406, 0.0197, 0.1604], ["S", "2a", 0.0563, 0.5082, 0.3918], ["S", "2a", 0.1515, 0.7535, 0.7875], ["S", "2a", 0.1599, 0.2429, 0.7925], ["S", "2a", 0.229, 1.0009, 0.0629], ["S", "2a", 0.3048, 0.999, 0.5785], ["S", "2a", 0.3981, 0.2595, 0.2689], ["S", "2a", 0.4326, 0.5738, 0.9555], ["S", "2a", 0.4283, 0.7699, 0.258]], "relaxed_in": "r²SCAN+rVV10", "before_relaxation": {"source": "a guess, made by putting other elements into another crystal's structure, with its cell estimated from like compounds, by learned potentials and a fit to DFT's volumes", "space_group": "P2_1", "cell": {"a": 9.851, "b": 6.83, "c": 11.763, "beta": 90.43}, "sites": [["Rb", "2a", 0.1082, 0, 0.3504], ["Rb", "2a", 0.1443, 0.4946, 0.0984], ["Rb", "2a", 0.325, 0.499, 0.5866], ["Cm", "2a", 0.3837, 0.9796, 0.8525], ["P", "2a", 0.125, 0.9998, 0.6906], ["P", "2a", 0.4135, 0.023, 0.1565], ["S", "2a", 0.0541, 0.5076, 0.3922], ["S", "2a", 0.1422, 0.7558, 0.7915], ["S", "2a", 0.1503, 0.2337, 0.7972], ["S", "2a", 0.2378, 0.9984, 0.0642], ["S", "2a", 0.2963, 0.996, 0.594], ["S", "2a", 0.4068, 0.257, 0.2629], ["S", "2a", 0.4348, 0.5841, 0.9569], ["S", "2a", 0.4435, 0.7778, 0.2505]]}}, "notes_on_the_results": {"notes": ["The lowest orders that were compared lie within 1 meV per magnetic atom of each other, so in this method the crystal would order only below about 10 K, if at all, unless other pairs of spins couple more strongly.", "Through its 8 S, Cm shares a face with 1 P, edges with 2 P, and corners with 2 Cm and 1 P. Through its 4 S, P1 shares a face with 1 Cm. Through its 4 S, P2 shares edges with 2 Cm, and a corner with 1 Cm. That count leaves out Rb.", "The formation energy is relative to bcc Rb, antiferromagnetic distorted double hcp Cm, black P (measured enthalpies usually start from red P or else from white P, which lies higher) and orthorhombic S₈.", "The magnetic order is undecided, since the lowest states are too close to rank with confidence.", "The gap depends on the order: in r²SCAN+rVV10 and on the same k-points, another state, with opposed spins and no net moment, has a gap that is 0.13 eV wider.", "The band gap runs from the top of the valence bands at the zone-boundary point k = (0.5, 0, 0) in the majority spin to the bottom of the conduction bands at Γ in the other. The least direct gap within one spin lies at Γ. Here k is in the reciprocal axes of the conventional cell."]}, "run_times": {"relaxation_and_ground_state": ["r²SCAN+rVV10 single point, 14 runs (spin-polarised): from 30 s (56 atoms, 4 k-points, light settings) to 4.3 min (28 atoms, 60 k-points) on 16 vCPUs, summing to 18 min.", "r²SCAN+rVV10 relaxation (28 atoms, 12 k-points, spin-polarised, 9 steps): 5.7 min on 16 vCPUs (Intel Xeon).", "r²SCAN+rVV10 single point with band energies, 4 runs (28 atoms, spin-polarised): from 2.1 min (12 k-points, bands at 15 k-points) to 6.4 min (60 k-points, bands at 59 k-points) on 16 vCPUs (Intel Xeon), summing to 17 min.", "r²SCAN+rVV10+SOC single point with band energies (28 atoms, 12 k-points, bands at 15 k-points): 9.3 min on 16 vCPUs (Intel Xeon).", "Together these used 13 vCPU-hours."]}}